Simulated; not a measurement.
{"formula": "BaAgInF6", "space_group": "P312", "property": "electronic permittivity and Born charges", "method": {"name": "HSE06 perturbation theory, with the ions held, on the structure from r²SCAN", "program": "dft", "known_error": "In our tests of HSE06 on 19 crystals without moments, the electronic permittivity was typically 2% from the measured one, and at worst 35% too low."}, "notes": ["The indices and the reflectance, at normal incidence, hold well below the gap and above the vibrations, and the polarisability is by Clausius and Mossotti's relation. A single permittivity is a mean over directions, and the single index and the reflectance follow from the mean electronic permittivity. The principal indices are listed lowest first, and the birefringence is their spread.", "Tensors have x along a and y in the plane of a and b, and a Born tensor is that of the atom at its site's listed position, with a row for each direction of the field.", "The structure's stability wasn't tested in HSE06.", "The remaining notes are on the crystal's structure and ground state.", "r²SCAN puts Cu's and Ag's filled d levels too high, so such a compound's gap is typically 1 to 2 eV too narrow, and can close."], "values": {"electronic_permittivity": 2.14, "refractive_index": 1.46, "principal_refractive_indices": [1.444, 1.474, 1.474], "birefringence": 0.03, "reflectance_below_the_gap": 0.036, "electronic_polarisability_Å3_per_formula_unit": 11.0, "electronic_permittivity_tensor": [[2.17, 0, 0], [0, 2.17, 0], [0, 0, 2.09]], "born_charges_e": [{"site": "Ag", "mean": 1.27, "tensor": [[1.42, 0, 0], [0, 1.42, 0], [0, 0, 0.97]]}, {"site": "Ba", "mean": 2.64, "tensor": [[2.56, 0, 0], [0, 2.56, 0], [0, 0, 2.8]]}, {"site": "In", "mean": 3.09, "tensor": [[3.25, 0, 0], [0, 3.25, 0], [0, 0, 2.78]]}, {"site": "F", "mean": -1.17, "tensor": [[-1.13, -0.09, 0.11], [-0.09, -1.29, -0.42], [0.12, -0.43, -1.09]]}]}, "structure": {"cell": {"a": 5.957, "c": 5.416}, "sites": [["Ag", "1a", 0, 0, 0], ["Ba", "1d", "1/3", "2/3", 0.5], ["In", "1e", "2/3", "1/3", 0], ["F", "6l", 0.3793, 0.0431, 0.7828]], "relaxed_in": "r²SCAN", "starting_structure": "a calculated one from the Alexandria database"}, "ground_state": {"method": "r²SCAN", "program": "dft", "energy_above_hull_meV_per_atom": 64, "magnetic_order": "none"}, "run_times": {"this_property": ["HSE06 single point (9 atoms, 36 k-points): 10 s on 16 vCPUs (Intel Xeon).", "HSE06 DFPT permittivity and Born charges with their ground state (9 atoms, 36 k-points, further k-points of its own for the field's response): 54 s on 16 vCPUs (Intel Xeon).", "Together these used 17 vCPU-minutes."]}}